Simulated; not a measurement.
{"formula": "ScMg2Ag", "space_group": "I4/mmm", "property": "Bader charges", "method": {"name": "r²SCAN, with Bader's analysis of the density", "program": "our DFT code", "known_error": "In our tests on over 100 crystals, our DFT code's and VASP's mean charges of an element differed by 0.01 e in the median, and by about 0.3 e at most, in perchlorates, where our DFT code's match a calculation with all the electrons."}, "notes": ["Sites are numbered by element in the order of the structure's list, and are given only where an element's atoms differ by 0.05 e or more.", "A Bader charge is not an oxidation state: in a salt it's usually smaller, and in an alloy it also counts how the atoms share the space.", "Our own script averages the atoms' charges, and gives any maximum of the density on a bond between two like atoms of a non-metal or metalloid to those atoms.", "Electrons between the atoms, as in an electride, count as an atom's unless the density has a maximum there."], "caution": "The crystal's structure or ground state is in some doubt; see the notes after the results.", "structure": {"cell": {"a": 4.92, "c": 13.65}, "sites": [["Sc", "4e", 0, 0, 0.1386], ["Mg", "4c", 0, 0.5, 0], ["Mg", "4e", 0, 0, 0.3667], ["Ag", "4d", 0, 0.5, 0.25]], "relaxed_in": "r²SCAN", "starting_structure": "a calculated one from the Alexandria database"}, "values": {"mean_charges_e": {"Sc": 1.25, "Mg": 0.55, "Ag": -2.34}, "charges_of_unlike_sites_e": {"Mg1": -0.29, "Mg2": 1.38}, "mean_basin_volumes_Å3": {"Sc": 14.8, "Mg": 15.9, "Ag": 36.2}}, "ground_state": {"method": "r²SCAN", "program": "our DFT code", "energy_above_hull_meV_per_atom": 0, "magnetic_order": "none"}, "notes_on_the_results": {"notes": ["The remaining notes are on the crystal's structure and ground state.", "The crystal's relaxation moved far from the starting structure."]}, "run_times": {"this_property": ["Our DFT code, r²SCAN single point with Bader charges (8 atoms, 576 k-points): 19 s on 4 vCPUs (AMD EPYC)."]}}